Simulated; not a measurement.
{"material": "Ta(110) on W-ended WC(0001) (tungsten carbide structure)", "family": "metal films on ceramics with which they would react", "design": {"metal": "Ta(110)", "substrate": "WC(0001):W"}, "interface": "Ta(110) on W-ended WC(0001) (tungsten carbide structure)", "metal_structure": "bcc", "model": "A clean film on a clean face, at 0 K. It is strained to a common cell with at least six of its atoms to a layer, and never to a smaller one or a multiple of that, even where the two lattices match, so it usually meets the face at many different sites. The work of adhesion is the work to part them, or twice the metal's surface energy if that is less. The contact angle follows from it by the Young–Dupré equation.", "method": "r²SCAN+rVV10 with PAW at 450 eV, in the DFT code. The learned potential PET-MAD searched for the face's reconstruction and the film's placing, and DFT relaxed the lowest that it found, with the ceramic's lower half held and the film's outer layers rigid. There is no dipole correction. Each material's crystal and surface energy, and an insulator's band edges, were calculated once beforehand, and aren't among this design's timed runs.", "check_against_measurements": {"summary": "This method failed its check. On 45 pairs that would react, changes in the work of adhesion were 1.3 J/m² from those of liquid drops, mostly read at second hand, where 0.45 was allowed and predicting none gives 0.94. Under half of the large changes had the right sign. The drops' works were divided by 0.78, for temperature. A real drop lies on the products of its reaction, while this film lies on the unreacted crystal. The angle was not scored, and the height and any barrier are unchecked.", "properties": {}}, "work_of_adhesion_J_per_m2": 5.44, "work_to_part_J_per_m2": 5.44, "work_to_part_before_sides_relax_J_per_m2": 5.74, "work_to_part_by_PET_MAD_J_per_m2": 5.34, "given_back_as_sides_relax_J_per_m2": {"film": 0.19, "ceramic": 0.11}, "contact_angle_degrees": 25, "metal_surface_energy_J_per_m2": 2.86, "ceramic_surface_energy_mean_of_both_faces_J_per_m2": 5.39, "first_layer_above_highest_ceramic_atom_angstrom": 2.38, "first_layer_to_nearest_ceramic_atom": {"Ta–W": {"least_angstrom": 2.62, "mean_angstrom": 2.73, "film_atoms": 11, "film_atoms_near_the_least": 11, "near_means_within_angstrom": 0.35}, "Ta–C": {"least_angstrom": 3.83, "mean_angstrom": 3.92, "film_atoms": 11, "film_atoms_near_the_least": 11, "near_means_within_angstrom": 0.35}}, "in_the_top_angstrom_of_a_cell_of_the_bare_face": "1 W", "area_angstrom2": 87.8, "film_principal_strains": [0.0528, -0.0127], "angle_as_laid_between_film_shortest_in_plane_bond_and_face_shortest_repeat_degrees": 13.9, "k_mesh": [3, 3, 1], "structure_relaxed_by_PET_MAD": {"cell_angstrom": [[-8.72, 0.0, 0.0], [-0.0, -10.069, 0.0], [0.0, 0.0, 27.221]], "elements": ["W", "W", "W", "W", "W", "W", "W", "W", "W", "W", "W", "W", "C", "C", "C", "C", "C", "C", "C", "C", "C", "C", "C", "C", "W", "W", "W", "W", "W", "W", "W", "W", "W", "W", "W", "W", "C", "C", "C", "C", "C", "C", "C", "C", "C", "C", "C", "C", "W", "W", "W", "W", "W", "W", "W", "W", "W", "W", "W", "W", "C", "C", "C", "C", "C", "C", "C", "C", "C", "C", "C", "C", "Ta", "Ta", "Ta", "Ta", "Ta", "Ta", "Ta", "Ta", "Ta", "Ta", "Ta", "Ta", "Ta", "Ta", "Ta", "Ta", "Ta", "Ta", "Ta", "Ta", "Ta", "Ta", "Ta", "Ta", "Ta", "Ta", "Ta", "Ta", "Ta", "Ta", "Ta", "Ta", "Ta", "Ta", "Ta", "Ta", "Ta", "Ta", "Ta", "Ta", "Ta", "Ta", "Ta", "Ta"], "positions_angstrom": [[-7.322, -2.607, 12.263], [-5.908, -10.041, 12.36], [-7.245, -7.531, 12.34], [-5.684, -5.087, 12.285], [-4.49, -2.474, 12.293], [-2.924, -10.109, 12.34], [-4.27, -7.585, 12.35], [-2.844, -4.952, 12.264], [-1.494, -2.525, 12.295], [-0.045, -10.09, 12.324], [-1.417, -7.503, 12.317], [0.058, -5.053, 12.296], [-7.221, -4.243, 10.886], [-5.877, -1.656, 10.892], [-7.302, -9.218, 10.916], [-5.783, -6.749, 10.914], [-4.342, -4.173, 10.889], [-2.945, -1.678, 10.912], [-4.381, -9.248, 10.936], [-2.887, -6.693, 10.909], [-1.404, -4.184, 10.876], [-0.025, -1.679, 10.903], [-1.48, -9.215, 10.926], [0.027, -6.716, 10.89], [-7.274, -2.518, 9.466], [-5.826, 0.004, 9.485], [-7.261, -7.557, 9.477], [-5.799, -5.045, 9.465], [-4.37, -2.51, 9.47], [-2.918, 0.003, 9.484], [-4.353, -7.558, 9.487], [-2.897, -5.031, 9.465], [-1.46, -2.513, 9.467], [-0.012, 0.004, 9.48], [-1.451, -7.552, 9.476], [0.014, -5.04, 9.461], [-7.267, -4.196, 8.089], [-5.813, -1.678, 8.089], [-7.267, -9.23, 8.089], [-5.813, -6.713, 8.089], [-4.36, -4.196, 8.089], [-2.907, -1.678, 8.089], [-4.36, -9.23, 8.089], [-2.907, -6.713, 8.089], [-1.453, -4.196, 8.089], [0.0, -1.678, 8.089], [-1.453, -9.23, 8.089], [-0.0, -6.713, 8.089], [-7.27, -2.516, 6.59], [-5.817, -10.068, 6.59], [-7.27, -7.551, 6.59], [-5.817, -5.033, 6.59], [-4.363, -2.516, 6.59], [-2.91, -10.068, 6.59], [-4.363, -7.551, 6.59], [-2.91, -5.033, 6.59], [-1.456, -2.516, 6.59], [-0.003, -10.068, 6.59], [-1.457, -7.551, 6.59], [-0.003, -5.033, 6.59], [-7.273, -4.195, 5.5], [-5.82, -1.677, 5.5], [-7.273, -9.229, 5.5], [-5.82, -6.712, 5.5], [-4.367, -4.195, 5.5], [-2.913, -1.677, 5.5], [-4.367, -9.229, 5.5], [-2.913, -6.712, 5.5], [-1.46, -4.195, 5.5], [-0.007, -1.677, 5.5], [-1.46, -9.229, 5.5], [-0.007, -6.712, 5.5], [-7.792, -9.224, 14.751], [-10.12, -11.112, 14.752], [-8.706, -6.582, 14.752], [-11.011, -8.475, 14.729], [-13.262, -10.23, 14.738], [-6.938, -11.839, 14.743], [-9.431, -3.817, 14.689], [-11.871, -5.85, 14.739], [-5.591, -7.422, 14.732], [-12.389, -3.033, 14.727], [-6.477, -4.57, 14.735], [-6.211, -9.768, 17.052], [-8.602, -11.575, 17.071], [-7.06, -7.013, 17.054], [-9.417, -8.848, 17.072], [-11.775, -10.67, 17.046], [-5.414, -2.438, 17.048], [-7.845, -4.259, 17.055], [-10.231, -6.118, 17.066], [-12.621, -7.914, 17.042], [-10.996, -3.36, 17.047], [-13.419, -5.177, 17.043], [-7.833, -9.301, 19.391], [-10.212, -11.132, 19.391], [-8.626, -6.555, 19.391], [-11.004, -8.386, 19.391], [-13.382, -10.217, 19.391], [-7.041, -12.047, 19.391], [-9.419, -3.809, 19.391], [-11.797, -5.64, 19.391], [-5.455, -7.47, 19.391], [-12.59, -2.894, 19.391], [-6.248, -4.724, 19.391], [-6.248, -9.759, 21.721], [-8.626, -11.59, 21.721], [-7.041, -7.013, 21.721], [-9.419, -8.844, 21.721], [-11.797, -10.674, 21.721], [-5.455, -2.436, 21.721], [-7.833, -4.267, 21.721], [-10.212, -6.097, 21.721], [-12.59, -7.928, 21.721], [-11.004, -3.351, 21.721], [-13.382, -5.182, 21.721]]}, "structure_relaxed_by_DFT": {"cell_angstrom": [[-8.72, 0.0, 0.0], [-0.0, -10.069, 0.0], [0.0, 0.0, 27.221]], "elements": ["W", "W", "W", "W", "W", "W", "W", "W", "W", "W", "W", "W", "C", "C", "C", "C", "C", "C", "C", "C", "C", "C", "C", "C", "W", "W", "W", "W", "W", "W", "W", "W", "W", "W", "W", "W", "C", "C", "C", "C", "C", "C", "C", "C", "C", "C", "C", "C", "W", "W", "W", "W", "W", "W", "W", "W", "W", "W", "W", "W", "C", "C", "C", "C", "C", "C", "C", "C", "C", "C", "C", "C", "Ta", "Ta", "Ta", "Ta", "Ta", "Ta", "Ta", "Ta", "Ta", "Ta", "Ta", "Ta", "Ta", "Ta", "Ta", "Ta", "Ta", "Ta", "Ta", "Ta", "Ta", "Ta", "Ta", "Ta", "Ta", "Ta", "Ta", "Ta", "Ta", "Ta", "Ta", "Ta", "Ta", "Ta", "Ta", "Ta", "Ta", "Ta", "Ta", "Ta", "Ta", "Ta", "Ta", "Ta"], "positions_angstrom": [[-7.325, -2.612, 12.269], [-5.9, -10.038, 12.33], [-7.238, -7.536, 12.301], [-5.693, -5.081, 12.28], [-4.477, -2.473, 12.279], [-2.936, -10.094, 12.322], [-4.28, -7.571, 12.334], [-2.825, -4.955, 12.274], [-1.495, -2.525, 12.279], [-0.043, -10.101, 12.304], [-1.407, -7.516, 12.304], [0.047, -5.044, 12.273], [-7.217, -4.239, 10.895], [-5.878, -1.666, 10.912], [-7.304, -9.222, 10.922], [-5.778, -6.745, 10.917], [-4.329, -4.174, 10.912], [-2.947, -1.678, 10.922], [-4.379, -9.243, 10.943], [-2.873, -6.692, 10.925], [-1.406, -4.181, 10.884], [-0.023, -1.69, 10.908], [-1.473, -9.222, 10.932], [0.029, -6.71, 10.899], [-7.273, -2.521, 9.459], [-5.824, 0.002, 9.473], [-7.26, -7.556, 9.464], [-5.798, -5.042, 9.459], [-4.369, -2.51, 9.462], [-2.915, 0.001, 9.474], [-4.351, -7.557, 9.474], [-2.898, -5.033, 9.46], [-1.46, -2.515, 9.458], [-0.009, 0.002, 9.468], [-1.45, -7.55, 9.466], [0.014, -5.04, 9.453], [-7.267, -4.196, 8.089], [-5.813, -1.678, 8.089], [-7.267, -9.23, 8.089], [-5.813, -6.713, 8.089], [-4.36, -4.196, 8.089], [-2.907, -1.678, 8.089], [-4.36, -9.23, 8.089], [-2.907, -6.713, 8.089], [-1.453, -4.196, 8.089], [0.0, -1.678, 8.089], [-1.453, -9.23, 8.089], [0.0, -6.713, 8.089], [-7.27, -2.516, 6.59], [-5.817, -10.068, 6.59], [-7.27, -7.551, 6.59], [-5.817, -5.033, 6.59], [-4.363, -2.516, 6.59], [-2.91, -10.068, 6.59], [-4.363, -7.551, 6.59], [-2.91, -5.033, 6.59], [-1.456, -2.516, 6.59], [-0.003, -10.068, 6.59], [-1.457, -7.551, 6.59], [-0.003, -5.033, 6.59], [-7.273, -4.195, 5.5], [-5.82, -1.677, 5.5], [-7.273, -9.229, 5.5], [-5.82, -6.712, 5.5], [-4.367, -4.195, 5.5], [-2.913, -1.677, 5.5], [-4.367, -9.229, 5.5], [-2.913, -6.712, 5.5], [-1.46, -4.195, 5.5], [-0.007, -1.677, 5.5], [-1.46, -9.229, 5.5], [-0.007, -6.712, 5.5], [-7.827, -9.124, 14.715], [-10.07, -11.122, 14.711], [-8.78, -6.522, 14.722], [-11.028, -8.503, 14.697], [-13.276, -10.175, 14.72], [-6.943, -11.736, 14.729], [-9.458, -3.805, 14.679], [-11.935, -5.881, 14.729], [-5.599, -7.411, 14.72], [-12.386, -3.023, 14.729], [-6.514, -4.529, 14.708], [-6.202, -9.751, 17.024], [-8.603, -11.555, 17.048], [-7.065, -6.987, 17.016], [-9.426, -8.825, 17.061], [-11.776, -10.655, 17.008], [-5.409, -2.415, 16.998], [-7.861, -4.247, 17.015], [-10.257, -6.105, 17.053], [-12.639, -7.896, 17.024], [-11.008, -3.343, 17.02], [-13.441, -5.157, 17.007], [-7.839, -9.292, 19.29], [-10.217, -11.122, 19.29], [-8.632, -6.545, 19.29], [-11.01, -8.376, 19.29], [-13.388, -10.207, 19.29], [-7.046, -12.038, 19.29], [-9.424, -3.799, 19.29], [-11.803, -5.63, 19.29], [-5.461, -7.461, 19.29], [-12.595, -2.884, 19.29], [-6.253, -4.715, 19.29], [-6.254, -9.749, 21.62], [-8.632, -11.58, 21.62], [-7.046, -7.003, 21.62], [-9.424, -8.834, 21.62], [-11.803, -10.665, 21.62], [-5.461, -2.426, 21.62], [-7.839, -4.257, 21.62], [-10.217, -6.088, 21.62], [-12.595, -7.918, 21.62], [-11.01, -3.342, 21.62], [-13.388, -5.172, 21.62]]}, "notes_on_the_results": {"warnings": ["By PET-MAD's energies of known phases, these two would react, by 0.43 eV an atom. This is their contact before any new phase has grown."]}, "run_times": ["search of a film's placings with PET-MAD (116 atoms): 73 s on 16 vCPUs (AMD EPYC).", "r²SCAN+rVV10 relaxation of a slab, 5 runs (44 to 116 atoms): 50 to 377 s each on 16 vCPUs (Intel Xeon)."]}